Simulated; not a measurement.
{"formula": "CsY2InS4", "space_group": "P-6m2", "property": "relaxed structure and formation energy", "method": {"name": "r²SCAN+rVV10", "program": "dft"}, "notes": ["A learned potential took the relaxation's first steps, and DFT finished it. No distortion of lower symmetry was looked for, except any that an order of spins or orbitals brings, so the crystal may be unstable against one.", "The hull is built from a list of measured and predicted phases of these elements, in the same method. Most of those were relaxed by a learned potential and then loosely by DFT, which in a few left the potential's cell as it was.", "In our tests the cohesive energies of 22 transition metals missed by 0.4 eV per atom on average, and a compound carries its elements' errors in proportion.", "A label such as S1 counts that element's sites, in the structure's order.", "The formation energy is relative to bcc Cs, hcp Y (ferromagnetic in r²SCAN+rVV10, unlike the real metal; the moments lower that metal by about 40 meV per Y atom), fcc In and orthorhombic S₈.", "Our list of phases has no other structure of this formula, so none was compared.", "The gap in r²SCAN+rVV10 is typically 20 to 30% too narrow, by our tests."], "structure": {"cell": {"a": 4.009, "c": 15.467}, "sites": [["Cs", "1a", 0, 0, 0], ["Y", "2h", "1/3", "2/3", 0.2606], ["In", "1f", "2/3", "1/3", 0.5], ["S", "2g", 0, 0, 0.3572], ["S", "2i", "2/3", "1/3", 0.1643]], "relaxed_in": "r²SCAN+rVV10", "before_relaxation": {"source": "a calculated one from the Open Quantum Materials Database", "space_group": "P-6m2", "cell": {"a": 4.047, "c": 15.547}, "sites": [["Cs", "1a", 0, 0, 0], ["Y", "2h", "1/3", "2/3", 0.2597], ["In", "1f", "2/3", "1/3", 0.5], ["S", "2g", 0, 0, 0.3558], ["S", "2i", "2/3", "1/3", 0.164]]}}, "values": {"formation_energy_eV_per_atom": -1.902, "energy_above_hull_meV_per_atom": 49, "cohesive_energy_eV_per_atom": 4.95, "band_gap_eV": 1.73, "gap_is_direct": false, "least_direct_gap_eV": 2.36, "density_g_per_cm3": 4.27, "volume_Å3_per_atom": 26.9, "magnetic_order": "none", "dimensions_of_bonding": 3, "is_polar": false, "nearest_neighbours_Å": {"Y–S": 2.75, "In–S": 3.2, "Cs–S": 3.44}, "neighbours": {"Cs": "6 S at 3.44 Å [distorted CsS₆ trigonal prism]", "Y": "6 S at 2.75 Å [YS₆ octahedron, angles 87 to 93°]", "In": "6 S at 3.20 Å [InS₆ trigonal prism]", "S1": "3 Y at 2.75 Å and 3 In at 3.20 Å", "S2": "3 Y at 2.75 Å and 3 Cs at 3.44 Å"}, "lowest_mixture_of_other_formulas": [{"formula": "CsY3S5", "space_group": "Pnma", "share_of_atoms": 0.75, "formation_energy_eV_per_atom": -2.333, "structure_is_by_analogy": true}, {"formula": "CsInS2", "space_group": "C2/c", "share_of_atoms": 0.167, "formation_energy_eV_per_atom": -1.211, "structure_is_from": "the Materials Project"}, {"formula": "In", "share_of_atoms": 0.083}], "energy_above_that_mixture_meV_per_atom": 49}, "notes_on_the_results": {"notes": ["Through its 6 S, Y shares edges with 6 Y and 3 In, and corners with 3 In. Through its 6 S, In shares edges with 6 Y and 6 In, and corners with 6 Y. That count leaves out Cs.", "No moments survive from a start with parallel spins.", "The band gap is indirect, from A to L. The least direct gap lies at L."], "on_the_method": {"known_error": "On compounds with a large volume per atom in our tests, it missed measured formation enthalpies by 0.06 eV per atom and volumes by 1.7% on average. Its competing phases and elements may have used any of our builds. Put on one zero, their energies agreed within 0.13 meV per atom in nine of ten, but about one magnetic run in fifty ended in another state."}}, "run_times": {"relaxation_and_ground_state": ["The learned potential PET-MAD, first guess at the structure, which DFT may not use (8 atoms): 10 s on 4 vCPUs (AMD EPYC).", "r²SCAN+rVV10 single point (8 atoms, 72 k-points, spin-polarised): 22 s on 4 vCPUs (Intel Xeon).", "r²SCAN+rVV10 relaxation (8 atoms, 72 k-points, 5 steps): 14 s on 4 vCPUs (Intel Xeon).", "r²SCAN+rVV10 relaxation (8 atoms, 243 k-points, 3 steps): 8 s on 16 vCPUs (Intel Xeon).", "r²SCAN+rVV10 single point with band energies, 2 runs (8 atoms, 72 k-points): 14 s (bands at 25 k-points) and 18 s (bands at 48 k-points) on 4 vCPUs (Intel Xeon).", "Together these used 7.3 vCPU-minutes."]}}